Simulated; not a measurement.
{"material": "amorphous SiO₂/largely crystalline HfO₂ with an oxide layer of W", "family": "dipole layers between amorphous silica and largely crystalline hafnia", "design": {"dopant": "W", "codopant": null, "share": 50}, "added_cations_1e14_per_cm2": {"W": 7.26}, "method": "Learned potentials made this structure. NEP89 quenched the two films, and PET-MAD relaxed them, and then, with every mass set to 25 u, melted the middle of the stack at 5000 K, held it at 3200 K for 4.5 ps, cooled it to 1400 K in 9 ps and then to 100 K, and relaxed it. r²SCAN at 500 eV (PAW, Γ point, dipole correction) then relaxed it for up to 12 steps, towards 0.12 eV/Å. Atoms tagged 0 stayed where the potentials put them, and those tagged 2 moved as one body. The undoped stacks' and crystalline oxides' values were calculated beforehand in the DFT code, with the same PAW files. A threshold shift is the vacuum step of a blank, which is the same stack with a layer of HfO₂, less this stack's.", "check_against_measurements": "This method missed its check: for six elements, differences between mean shifts were 0.32 V off, where 0.25 was allowed and predicting no change gives 0.44. That supports a large change's direction, and not its size. The other quantities are unchecked. No measured shift was compared for W.", "limits": "There is no silicon channel, gate metal or fixed charge, and the layer was put at the interface by hand. The potentials have no explicit long-range electrostatics. PET-MAD's energies favour large dipoles more than r²SCAN's do, so it probably exaggerates differences between layers. The slab's free faces can set its gap. The melt's height is fixed by an assumed volume for each oxide, which the added thickness mostly repeats.", "note": "This is one small glass. Its step scatters from glass to glass by 0.6 to 1.2 V, depending on the layer, so only the mean of many is a prediction. A state's shares are as the DFT code divides it among the atoms, and another division would give other shares.", "zero_of_the_shifts": "The blank only adds HfO₂ to HfO₂, which should shift nothing, yet its vacuum step lies 0.26 ± 0.05 V from that of the stack with no layer, for an unknown cause. So the zero of these shifts is unsure by about that much, and those from the blank were mostly more negative than the measured ones. This layer's mean shift is negative from the blank and positive from the stack with no layer, so the calculation doesn't show which way it moves a threshold.", "threshold_shift_of_all_cells_V": {"mean": -0.239, "standard_error": 0.08, "cells": 127, "mean_from_the_stack_with_no_layer": 0.022}, "r2SCAN": {"vacuum_step_hafnia_less_silica_eV": -1.46, "slab_gap_eV": 2.617, "highest_filled_state_shares": {"Si": 0.02, "O": 0.94, "Hf": 0.03, "W": 0.01}, "lowest_empty_state_shares": {"Si": 0.0, "O": 0.37, "Hf": 0.06, "W": 0.58}, "threshold_shift_V": -0.562, "largest_force_left_eV_per_angstrom": 0.199, "dopants": {"W": {"effective_coordination_number": 4.63, "oxygen_bond_angstrom": 1.832, "share_of_its_oxygens_on_Si": 0.26, "share_of_its_oxygens_on_Hf": 0.47}}, "Si_O_Si_bridges": 41, "oxygens_on_one_Si": 14, "O_O_bonds": 0}, "structure_from_the_learned_potentials": {"cell_angstrom": [10.5, 10.5, 31.0], "elements": "Si O Si O Si O Si Si O O O Si O Si O O O Si O O O O Si O Si O O O O Si O O O O O O Si Si Si Si Si O O O O O Si O O O O O O O O O Si O O O Si Si O O O Si O Si O O Si Si O O Hf Hf O O Hf O Hf O O O O Hf Hf O Hf O Hf O O Hf O O O O O Hf O Hf O O O O Hf O O O O Hf O O Hf O O Hf Hf O O Hf O Hf Hf O Hf O O O Hf O O O Hf O O O O O O Hf Hf O O O O O O O O O O O W W O W W O W W W O O O O O W O O O O O O O", "tags": "01010000111111011111110110011001001011101000011110000010000101001101001012122112212112211222111221112121111122121111221112221212122122122212122211111111111111111111111111111111", "positions_angstrom": [[3.743, 9.258, 7.464], [6.246, 2.519, 11.048], [0.996, 9.025, 6.622], [2.356, 8.566, 12.594], [5.669, 6.847, 7.63], [3.729, 0.395, 7.677], [1.188, 6.043, 6.303], [9.689, 3.949, 6.071], [0.723, 2.451, 13.766], [0.539, 6.71, 12.898], [6.709, 4.117, 13.086], [8.733, 1.238, 9.54], [1.023, 7.796, 10.445], [10.175, 3.495, 11.078], [6.398, 7.084, 9.055], [7.614, 6.751, 13.378], [8.484, 10.114, 16.725], [6.725, 5.661, 12.55], [0.278, 4.608, 10.082], [8.83, 0.062, 10.651], [2.758, 6.276, 11.418], [4.526, 4.476, 10.54], [3.985, 4.706, 6.424], [5.698, 1.483, 13.315], [2.878, 9.938, 11.938], [5.349, 4.508, 5.498], [6.988, 3.467, 7.332], [9.054, 2.612, 10.34], [9.335, 8.712, 12.702], [10.188, 5.199, 8.737], [9.614, 4.097, 7.698], [7.003, 9.825, 12.465], [8.946, 6.193, 9.021], [3.477, 3.138, 6.662], [3.148, 4.18, 12.716], [4.702, 2.614, 8.744], [3.945, 5.298, 11.804], [7.891, 7.099, 18.188], [4.818, 2.89, 10.342], [4.295, 1.884, 7.36], [6.761, 2.534, 12.629], [2.595, 9.152, 6.314], [4.532, 5.652, 7.674], [8.241, 4.316, 5.366], [0.747, 9.041, 8.233], [8.217, 2.09, 13.142], [1.626, 7.315, 11.878], [8.025, 8.16, 10.583], [9.458, 5.428, 14.594], [8.18, 1.117, 6.328], [0.695, 7.567, 5.955], [9.844, 1.242, 8.337], [0.072, 10.287, 6.134], [0.232, 5.026, 5.485], [2.122, 10.136, 10.506], [2.716, 5.594, 5.899], [6.854, 4.629, 6.18], [5.634, 1.477, 6.547], [7.288, 1.22, 8.738], [5.154, 6.106, 12.502], [9.772, 1.103, 6.686], [5.623, 10.368, 13.084], [5.046, 8.304, 7.127], [3.22, 8.6, 8.857], [7.349, 5.643, 11.045], [7.714, 6.747, 9.916], [6.85, 6.189, 6.69], [1.744, 8.896, 9.496], [0.929, 5.877, 7.914], [10.278, 2.436, 5.887], [8.31, 9.346, 11.624], [7.044, 1.832, 7.242], [1.853, 7.307, 20.246], [3.056, 3.1, 23.621], [5.699, 5.0, 19.993], [1.807, 6.592, 25.208], [5.91, 4.847, 25.632], [0.087, 3.022, 15.962], [2.925, 10.209, 21.556], [0.661, 4.843, 25.634], [1.808, 3.094, 25.208], [1.762, 1.492, 21.726], [8.306, 3.094, 23.622], [7.008, 8.438, 20.932], [5.976, 4.456, 17.948], [9.719, 8.342, 24.104], [7.058, 3.095, 25.208], [2.279, 2.593, 17.176], [2.953, 3.126, 21.303], [0.663, 8.343, 25.628], [4.47, 8.346, 24.103], [5.585, 10.096, 23.818], [1.779, 4.842, 21.587], [9.353, 3.399, 14.211], [9.432, 3.075, 20.073], [0.663, 1.345, 25.631], [8.304, 6.598, 23.621], [9.467, 1.357, 21.961], [7.417, 6.176, 19.502], [5.57, 8.647, 19.349], [3.104, 4.848, 25.58], [8.272, 6.625, 21.434], [0.333, 6.591, 23.818], [4.799, 6.878, 20.057], [3.796, 8.374, 22.055], [1.493, 3.004, 19.762], [8.197, 10.004, 21.495], [9.421, 8.361, 21.994], [0.335, 3.095, 23.818], [3.054, 10.094, 23.62], [8.217, 5.977, 17.028], [9.72, 4.843, 24.105], [0.927, 5.137, 18.366], [4.368, 4.744, 21.829], [0.251, 1.297, 20.285], [0.769, 8.889, 17.755], [8.355, 1.348, 25.579], [1.806, 10.093, 25.205], [0.227, 8.359, 19.665], [4.316, 1.386, 21.981], [4.399, 10.129, 20.222], [9.72, 1.345, 24.104], [5.912, 1.345, 25.633], [7.056, 6.596, 25.207], [8.041, 3.106, 21.542], [3.105, 8.345, 25.578], [3.183, 6.539, 21.405], [3.104, 1.347, 25.573], [1.404, 9.983, 20.31], [8.352, 4.846, 25.576], [4.47, 4.846, 24.104], [9.437, 4.774, 22.002], [8.355, 8.345, 25.58], [8.304, 10.096, 23.622], [0.23, 4.673, 20.336], [5.584, 3.095, 23.819], [3.055, 6.595, 23.621], [5.913, 8.348, 25.631], [0.448, 0.381, 15.429], [0.331, 10.094, 23.818], [6.446, 2.993, 20.153], [4.472, 1.345, 24.102], [7.058, 10.095, 25.209], [5.584, 6.597, 23.817], [4.492, 9.966, 11.974], [9.458, 10.151, 20.023], [2.418, 0.639, 12.924], [1.072, 2.649, 11.371], [9.889, 6.5, 20.251], [2.906, 2.557, 14.544], [3.648, 2.143, 11.241], [5.903, 5.557, 15.346], [5.198, 9.74, 14.552], [3.159, 5.125, 16.776], [2.451, 4.254, 18.049], [9.455, 7.112, 13.855], [10.495, 0.984, 18.098], [10.177, 10.143, 16.966], [1.499, 1.961, 15.584], [2.966, 8.169, 15.476], [6.931, 4.786, 16.46], [5.54, 1.288, 20.348], [3.927, 9.486, 15.931], [4.106, 2.196, 19.698], [2.87, 0.422, 15.976], [6.995, 4.959, 21.595], [4.415, 9.213, 17.63], [6.561, 7.907, 17.817], [2.385, 2.488, 12.638], [6.52, 0.198, 19.294], [7.773, 3.417, 15.672], [3.574, 4.623, 19.465], [9.084, 8.065, 18.478], [6.907, 1.191, 21.726], [9.683, 4.191, 12.402], [9.74, 8.041, 15.268]]}, "structure_after_r2SCAN": {"cell_angstrom": [10.5, 10.5, 31.0], "elements": "Si O Si O Si O Si Si O O O Si O Si O O O Si O O O O Si O Si O O O O Si O O O O O O Si Si Si Si Si O O O O O Si O O O O O O O O O Si O O O Si Si O O O Si O Si O O Si Si O O Hf Hf O O Hf O Hf O O O O Hf Hf O Hf O Hf O O Hf O O O O O Hf O Hf O O O O Hf O O O O Hf O O Hf O O Hf Hf O O Hf O Hf Hf O Hf O O O Hf O O O Hf O O O O O O Hf Hf O O O O O O O O O O O W W O W W O W W W O O O O O W O O O O O O O", "tags": "01010000111111011111110110011001001011101000011110000010000101001101001012122112212112211222111221112121111122121111221112221212122122122212122211111111111111111111111111111111", "positions_angstrom": [[3.743, 9.258, 7.464], [6.275, 2.508, 11.016], [0.996, 9.025, 6.622], [2.355, 8.583, 12.561], [5.669, 6.847, 7.63], [3.729, 0.395, 7.677], [1.188, 6.043, 6.303], [9.689, 3.949, 6.071], [0.732, 2.563, 13.803], [0.557, 6.706, 12.874], [6.77, 4.106, 13.034], [8.732, 1.245, 9.544], [1.028, 7.786, 10.432], [10.177, 3.505, 11.094], [6.398, 7.084, 9.055], [7.649, 6.693, 13.433], [8.624, 9.968, 16.833], [6.766, 5.662, 12.534], [0.271, 4.618, 10.089], [8.806, 0.079, 10.675], [2.809, 6.313, 11.397], [4.573, 4.49, 10.537], [3.985, 4.706, 6.424], [5.712, 1.498, 13.293], [2.856, 9.962, 11.904], [5.349, 4.508, 5.498], [6.988, 3.467, 7.332], [9.066, 2.618, 10.34], [9.292, 8.681, 12.71], [10.188, 5.199, 8.737], [9.614, 4.097, 7.698], [6.966, 9.799, 12.476], [8.946, 6.193, 9.021], [3.477, 3.138, 6.662], [3.174, 4.216, 12.704], [4.702, 2.614, 8.744], [3.983, 5.321, 11.791], [7.593, 6.806, 18.155], [4.843, 2.9, 10.333], [4.295, 1.884, 7.36], [6.792, 2.519, 12.59], [2.595, 9.152, 6.314], [4.532, 5.652, 7.674], [8.241, 4.316, 5.366], [0.747, 9.041, 8.233], [8.243, 2.064, 13.114], [1.65, 7.319, 11.856], [8.024, 8.185, 10.56], [9.514, 5.438, 14.64], [8.18, 1.117, 6.328], [0.695, 7.567, 5.955], [9.844, 1.242, 8.337], [0.072, 10.287, 6.134], [0.232, 5.026, 5.485], [2.098, 10.149, 10.475], [2.716, 5.594, 5.899], [6.854, 4.629, 6.18], [5.634, 1.477, 6.547], [7.288, 1.22, 8.738], [5.199, 6.114, 12.492], [9.772, 1.103, 6.686], [5.588, 10.382, 13.073], [5.046, 8.304, 7.127], [3.22, 8.6, 8.857], [7.384, 5.664, 11.038], [7.723, 6.765, 9.906], [6.85, 6.189, 6.69], [1.743, 8.892, 9.489], [0.929, 5.877, 7.914], [10.278, 2.436, 5.887], [8.284, 9.349, 11.629], [7.044, 1.832, 7.242], [1.641, 7.076, 20.174], [2.866, 2.842, 23.483], [5.42, 4.529, 19.886], [1.617, 6.334, 25.07], [5.72, 4.589, 25.494], [-0.085, 2.851, 15.976], [2.74, 9.967, 21.393], [0.471, 4.585, 25.496], [1.618, 2.837, 25.07], [1.597, 1.218, 21.605], [8.116, 2.836, 23.484], [6.804, 8.055, 20.958], [5.581, 4.098, 17.804], [9.529, 8.085, 23.966], [6.868, 2.837, 25.07], [2.28, 2.896, 16.973], [2.718, 2.926, 21.26], [0.473, 8.085, 25.49], [4.28, 8.089, 23.965], [5.395, 9.838, 23.68], [1.58, 4.631, 21.547], [9.294, 3.408, 14.215], [9.346, 2.805, 19.933], [0.473, 1.087, 25.493], [8.114, 6.34, 23.483], [9.261, 1.068, 21.802], [7.219, 5.724, 19.353], [5.279, 8.418, 19.504], [2.914, 4.59, 25.442], [7.976, 6.313, 21.314], [0.143, 6.333, 23.68], [4.72, 6.521, 20.02], [3.757, 8.176, 21.784], [1.367, 2.808, 19.705], [7.998, 9.766, 21.302], [9.248, 8.168, 21.796], [0.145, 2.837, 23.68], [2.864, 9.836, 23.482], [7.606, 5.935, 16.749], [9.53, 4.585, 23.967], [0.561, 5.019, 18.274], [4.159, 4.484, 21.74], [0.133, 1.058, 20.124], [0.613, 8.618, 17.758], [8.165, 1.09, 25.441], [1.616, 9.835, 25.067], [-0.076, 8.072, 19.673], [4.126, 1.128, 21.875], [4.12, 10.202, 19.925], [9.53, 1.088, 23.966], [5.722, 1.087, 25.495], [6.866, 6.338, 25.069], [7.971, 2.847, 21.408], [2.915, 8.087, 25.44], [3.014, 6.272, 21.243], [2.914, 1.089, 25.435], [1.18, 9.687, 20.262], [8.162, 4.588, 25.438], [4.28, 4.588, 23.966], [9.246, 4.451, 21.889], [8.165, 8.088, 25.442], [8.114, 9.839, 23.484], [0.068, 4.421, 20.244], [5.394, 2.838, 23.681], [2.865, 6.338, 23.483], [5.723, 8.09, 25.493], [0.556, 0.307, 15.292], [0.141, 9.836, 23.68], [6.604, 2.55, 19.862], [4.282, 1.087, 23.964], [6.868, 9.837, 25.071], [5.394, 6.339, 23.679], [4.471, 10.006, 11.941], [9.26, 9.939, 19.817], [2.358, 0.656, 12.868], [1.071, 2.664, 11.392], [9.678, 6.225, 20.304], [2.916, 2.492, 14.483], [3.675, 2.168, 11.236], [5.389, 5.093, 15.172], [5.1, 9.794, 14.54], [2.771, 5.657, 16.735], [2.221, 4.516, 17.857], [9.508, 7.099, 13.871], [10.765, 0.78, 17.978], [10.322, 9.946, 16.845], [1.429, 1.956, 15.545], [2.668, 8.454, 15.404], [6.511, 4.536, 16.322], [5.464, 1.136, 20.434], [3.817, 9.581, 15.934], [4.242, 2.492, 19.859], [2.893, 0.6, 16.183], [6.765, 4.583, 21.468], [4.311, 9.074, 17.559], [6.354, 7.807, 18.036], [2.422, 2.515, 12.63], [6.508, -0.222, 19.692], [7.624, 3.334, 15.584], [3.234, 4.718, 19.355], [8.925, 7.578, 18.407], [6.654, 1.057, 21.852], [9.656, 4.209, 12.408], [9.871, 8.08, 15.242]]}, "run_times": ["melt and quench of 2 cells with the learned potential PET-MAD, 64 runs (176 atoms): 2,266 to 5,828 s each on 4 vCPUs (AMD EPYC, Intel Xeon).", "r²SCAN relaxation, 126 runs (176 atoms): 113 to 816 s each on 16 vCPUs (AMD EPYC, Intel Xeon).", "HSE06 single point, 4 runs (176 atoms): 574 to 992 s each on 16 vCPUs (AMD EPYC, Intel Xeon).", "r²SCAN relaxation (176 atoms): 554 s on 16 vCPUs (AMD EPYC)."]}